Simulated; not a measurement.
{"formula": "RbCuMnTe2", "space_group": "I-4m2", "property": "band gap", "method": {"name": "HSE06, without phonons or spin–orbit coupling, but for the values that name the coupling", "program": "dft", "known_error": "In our tests on 44 magnetic insulators of 3d metals, HSE06 missed the measured gap, mostly an edge of absorption, by 0.7 eV on average, and was usually too wide."}, "notes": ["Whether the gap is direct is judged in the zone of the magnetic cell, which is twice as large as the crystal's primitive cell and folds its bands.", "That is with the moments along c, and is only an estimate, since a magnet's band edges may be other states in the two methods.", "The remaining notes are on the crystal's structure and ground state.", "r²SCAN+rVV10 can choose the wrong magnetic order, or give one to a crystal that really has none."], "structure": {"cell": {"a": 4.301, "c": 15.149}, "sites": [["Rb", "2a", 0, 0, 0], ["Cu", "2c", 0, 0.5, 0.25], ["Mn", "2d", 0, 0.5, 0.75], ["Te", "4e", 0, 0, 0.3567]], "relaxed_in": "r²SCAN+rVV10", "starting_structure": "a calculated one, made by putting other elements into a structure from the Materials Project or the Crystallography Open Database and relaxing it with the learned potential PET-OMat"}, "values": {"band_gap_eV": 2.45, "gap_type": "indirect", "least_direct_gap_eV": 2.6, "band_gap_with_spin_orbit_eV": 2.43}, "ground_state": {"method": "r²SCAN+rVV10", "program": "dft", "energy_above_hull_meV_per_atom": 0, "band_gap_eV": 1.61, "band_gap_with_spin_orbit_eV": 1.59, "magnetic_order": "antiferromagnetic"}, "notes_on_the_results": {"notes": ["The gap with spin–orbit coupling is HSE06's, less the 0.02 eV that the coupling takes from the gap in r²SCAN+rVV10 on this structure."]}, "run_times": {"this_property": ["HSE06 single point with band energies (10 atoms, 36 k-points, bands at 6 k-points, spin-polarised): 36 s on 16 vCPUs (AMD EPYC)."]}}